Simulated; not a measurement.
{"material": "amorphous Si₇₆Zr₁₅Al₉ oxide", "family": "silicate glasses and oxynitrides", "design": {"base": "Si", "second": "Al", "second_percent": 9, "third": "Zr", "third_percent": 15, "fourth": null, "fourth_percent": 0, "nitrogen": 0}, "nominal_atomic_percent": {"Al": 3.05, "O": 66.16, "Si": 25.72, "Zr": 5.08}, "method": "One cell of this glass, which learned potentials quenched from the melt and DFT then relaxed. One cell's values scatter about the glass's. Springs kept the hot anions from pairing. So fast a quench leaves more disorder than a real glass has, and the composition may really crystallise or unmix. VASP then calculated the cells in r²SCAN+rVV10 at one k-point, without spin. A learned potential proposes how the ions follow a strain or a field, and directions in which it slides are pinned. That can leave one cell's modulus a fifth too high. The moduli are Voigt's averages, an upper bound. Neighbours are counted within 1.32 times the cation's usual distance to its three nearest anions, and their means are over the cations. The mean bond length averages each kind of bond's median. The formation energy is from the elements' crystals and molecules, with no correction. The electrons' responses are plain r²SCAN's. The spectrum is of independent electrons on a finer mesh, with the empty bands raised by HSE06's shift. Tauc's line is fitted where α is 30,000 to 200,000 per cm, and no gap is given where it ends well below the cells' lowest transitions. The index is at 633 nm, from ε∞ in a finite field, with that spectrum's dispersion.", "check_against_measurements": {"summary": "Against measurements on dense films and bulk glasses of oxides and oxynitrides, this method's mean error, and its root-mean-square error in a change, were: density 1% low and 5% (45 cases); Young's modulus 18% low and 21% (29 cases); index 1% high and 3% (34 cases); dielectric constant κ 3% low and 37% (76 cases); Tauc gap 13% low and 23% (31 cases, and 1 with no value). Over amorphous materials of all sorts, they were 1% high and 2% for 50 bond lengths, and 1% high and 13% for 53 coordination numbers. No formation energy or thermal conductivity was compared.", "properties": {"density": {"bar": "met", "least_change_taken_as_resolved": "12%"}, "Young's modulus": {"bar": "missed, with an error in a change of 21% (23% among films), against a bar of 11% and 64% for predicting no change", "least_change_taken_as_resolved": "26%"}, "refractive index": {"bar": "missed, with an error in a change of 4.1% among films, against a bar of 3.5% and 19% for predicting no change", "least_change_taken_as_resolved": "7%"}, "dielectric constant κ": {"bar": "missed, with an error in a change of 37% (45% among films), against a bar of 15% and 90% for predicting no change", "least_change_taken_as_resolved": "57%"}, "Tauc gap": {"bar": "missed, with an error in a change of 23%, against a bar of 9% and 39% for predicting no change", "least_change_taken_as_resolved": "26%"}, "mean bond length": {"bar": "missed, with an error in a change of 2.7% among films, against a bar of 2% and 22% for predicting no change", "least_change_taken_as_resolved": "4%"}, "mean coordination number": {"bar": "missed, with an error in a change of 13% (15% among films), against a bar of 10% and 69% for predicting no change", "least_change_taken_as_resolved": "17%"}}}, "atoms_in_the_cell": {"Al": 2, "O": 65, "Si": 26, "Zr": 5}, "density_g_per_cm3": 2.636, "youngs_modulus_gpa": 66.037, "mean_coordination": 4.182, "mean_bond_length_angstrom": 1.705, "formation_energy_ev_per_atom": -3.041, "bulk_modulus_gpa": 37.84, "shear_modulus_gpa": 27.308, "failures": [], "structure_from_the_learned_potential": {"cubic_cell_side_angstrom": 11.314, "positions_angstrom": {"Al": [[8.048, 5.499, 3.839], [4.633, 9.242, 5.022]], "O": [[8.73, 6.769, 7.972], [10.201, 8.295, 4.198], [7.551, 3.882, 3.468], [7.908, 8.866, 3.058], [5.898, 11.31, 8.38], [2.443, 0.223, 0.576], [4.588, 5.22, 3.251], [9.611, 2.659, 0.126], [3.541, 6.686, 8.091], [4.1, 0.691, 2.897], [9.648, 0.146, 10.627], [11.026, 3.318, 5.11], [6.302, 10.938, 1.745], [2.399, 8.505, 9.773], [0.505, 9.632, 5.836], [2.962, 9.622, 4.586], [9.205, 5.482, 5.138], [10.044, 8.595, 1.594], [0.131, 9.655, 10.96], [3.334, 2.722, 1.008], [4.286, 6.875, 10.601], [6.102, 6.681, 7.419], [5.612, 10.312, 4.054], [4.003, 1.958, 7.136], [10.893, 11.053, 1.869], [6.892, 6.739, 9.898], [1.202, 1.753, 2.321], [1.262, 11.243, 3.949], [8.267, 0.101, 7.756], [2.398, 0.035, 6.454], [11.036, 4.575, 10.359], [6.646, 1.445, 3.633], [11.27, 4.132, 1.621], [1.922, 5.94, 9.99], [8.452, 2.306, 5.401], [4.934, 9.272, 9.48], [10.876, 7.403, 6.598], [5.597, 5.052, 0.368], [2.33, 5.369, 1.583], [4.077, 9.508, 1.086], [8.882, 6.467, 2.653], [10.618, 1.186, 6.528], [5.846, 3.101, 5.414], [9.201, 9.425, 6.364], [0.525, 5.89, 3.489], [7.194, 8.935, 8.129], [9.569, 9.409, 9.015], [3.146, 0.166, 9.011], [4.226, 6.274, 5.641], [0.119, 11.154, 8.698], [0.266, 6.538, 0.69], [1.371, 9.201, 1.915], [7.697, 1.605, 9.829], [6.667, 6.278, 4.529], [6.551, 2.384, 7.727], [4.982, 9.369, 6.715], [1.439, 1.934, 7.941], [4.879, 7.932, 3.79], [4.802, 4.402, 7.467], [0.937, 2.373, 11.163], [10.26, 1.196, 3.896], [6.247, 7.575, 0.926], [10.178, 2.115, 8.947], [10.913, 5.105, 7.393], [10.91, 6.966, 9.356]], "Si": [[10.505, 8.712, 5.702], [11.249, 1.328, 8.014], [11.266, 9.571, 1.279], [2.032, 1.793, 0.905], [7.105, 1.064, 8.427], [7.152, 2.723, 4.472], [9.251, 7.998, 2.87], [7.253, 7.151, 8.404], [5.667, 0.334, 3.058], [0.748, 5.546, 1.938], [10.351, 6.497, 7.907], [0.167, 0.714, 2.999], [2.784, 1.032, 7.693], [11.044, 3.434, 0.184], [5.266, 2.952, 6.911], [10.572, 10.4, 9.845], [8.631, 9.848, 7.789], [5.116, 6.34, 4.264], [3.042, 7.024, 9.596], [10.051, 2.055, 5.264], [4.653, 5.983, 7.166], [5.793, 6.546, 11.106], [0.374, 6.053, 10.454], [1.754, 10.47, 5.295], [5.601, 9.748, 8.128], [9.267, 1.66, 10.23]], "Zr": [[3.344, 10.071, 10.453], [6.152, 9.006, 2.261], [11.026, 5.26, 5.301], [2.92, 10.411, 2.373], [4.047, 4.506, 1.512]]}}, "structure_relaxed_by_dft": {"cubic_cell_side_angstrom": 11.283, "positions_angstrom": {"Al": [[8.047, 5.47, 3.816], [4.611, 9.176, 4.997]], "O": [[8.712, 6.749, 7.925], [10.174, 8.282, 4.179], [7.543, 3.855, 3.441], [7.867, 8.839, 3.065], [5.87, 11.282, 8.351], [2.397, 0.185, 0.62], [4.591, 5.173, 3.213], [9.563, 2.651, 0.171], [3.529, 6.698, 8.049], [4.063, 0.724, 2.813], [9.618, 0.129, 10.62], [10.998, 3.295, 5.071], [6.306, 10.926, 1.711], [2.379, 8.48, 9.744], [0.475, 9.646, 5.832], [2.93, 9.555, 4.608], [9.183, 5.456, 5.134], [10.01, 8.587, 1.586], [0.158, 9.62, 10.932], [3.315, 2.695, 0.95], [4.279, 6.845, 10.564], [6.09, 6.692, 7.37], [5.48, 10.279, 3.96], [3.992, 1.977, 7.13], [10.907, 11.022, 1.867], [6.88, 6.713, 9.849], [1.185, 1.794, 2.336], [1.3, 11.232, 3.945], [8.249, 0.115, 7.76], [2.4, 0.051, 6.452], [10.993, 4.562, 10.341], [6.604, 1.421, 3.659], [11.249, 4.142, 1.626], [1.92, 5.902, 9.948], [8.42, 2.295, 5.399], [4.913, 9.234, 9.455], [10.853, 7.403, 6.583], [5.601, 4.997, 0.318], [2.342, 5.363, 1.564], [4.093, 9.474, 1.08], [8.875, 6.442, 2.635], [10.583, 1.192, 6.537], [5.832, 3.121, 5.406], [9.149, 9.4, 6.339], [0.545, 5.917, 3.479], [7.177, 8.918, 8.122], [9.554, 9.376, 8.986], [3.142, 0.187, 9.009], [4.225, 6.253, 5.603], [0.128, 11.132, 8.689], [0.28, 6.546, 0.684], [1.389, 9.148, 1.935], [7.646, 1.584, 9.849], [6.665, 6.255, 4.494], [6.54, 2.397, 7.725], [4.992, 9.341, 6.674], [1.432, 1.955, 7.946], [4.86, 7.89, 3.744], [4.797, 4.413, 7.469], [0.901, 2.337, 11.138], [10.228, 1.148, 3.912], [6.248, 7.517, 0.923], [10.127, 2.109, 8.957], [10.9, 5.089, 7.364], [10.885, 6.955, 9.325]], "Si": [[10.464, 8.701, 5.683], [11.211, 1.342, 8.023], [11.258, 9.536, 1.281], [2.004, 1.764, 0.913], [7.076, 1.07, 8.426], [7.129, 2.717, 4.465], [9.218, 7.981, 2.86], [7.243, 7.142, 8.362], [5.628, 0.36, 3.0], [0.762, 5.554, 1.932], [10.331, 6.482, 7.876], [0.182, 0.72, 3.006], [2.776, 1.055, 7.691], [10.998, 3.424, 0.201], [5.259, 2.964, 6.906], [10.551, 10.363, 9.829], [8.607, 9.831, 7.773], [5.114, 6.305, 4.219], [3.03, 7.002, 9.564], [10.018, 2.038, 5.26], [4.645, 5.984, 7.136], [5.789, 6.507, 11.056], [0.374, 6.035, 10.421], [1.747, 10.45, 5.304], [5.58, 9.719, 8.104], [9.219, 1.647, 10.244]], "Zr": [[3.32, 10.046, 10.435], [6.13, 8.985, 2.216], [11.014, 5.237, 5.277], [2.946, 10.319, 2.422], [4.044, 4.467, 1.463]]}}, "run_times": ["melt and quench on the learned potential PET-MAD-S 1.6, 6 runs (98 to 103 atoms): 6,642 to 7,343 s each on 4 vCPUs (AMD EPYC).", "r²SCAN+rVV10 relaxation in VASP, 6 runs (98 to 103 atoms): 316 to 605 s each on 16 vCPUs (AMD EPYC, Intel Xeon).", "r²SCAN response to a field in VASP, 4 runs (98 to 103 atoms): 1,119 to 1,695 s each on 16 vCPUs (AMD EPYC, Intel Xeon).", "r²SCAN response to a field in VASP (again, by damped steps, as the Born charges had missed their sum rule), 4 runs (98 to 103 atoms): 1,140 to 2,382 s each on 16 vCPUs (AMD EPYC, Intel Xeon).", "r²SCAN+rVV10 force constants in VASP, 4 runs (98 to 103 atoms): 420 to 606 s each on 16 vCPUs (AMD EPYC, Intel Xeon).", "r²SCAN+rVV10 elastic constants in VASP, 6 runs (98 to 103 atoms): 708 to 4,322 s each on 16 vCPUs (AMD EPYC, Intel Xeon).", "HSE06 levels in VASP, 4 runs (98 to 103 atoms): 169 to 243 s each on 16 vCPUs (AMD EPYC).", "r²SCAN optical spectrum in VASP, 4 runs (98 to 103 atoms): 540 to 913 s each on 16 vCPUs (AMD EPYC, Intel Xeon)."]}